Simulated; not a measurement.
{"material": "amorphous Ge₃₆As₃₃Se₃₁", "family": "selector and phase-change alloys", "design": {"base": "Se", "second": "As", "second_percent": 33, "third": "Ge", "third_percent": 36, "fourth": null, "fourth_percent": 0}, "nominal_atomic_percent": {"As": 33.0, "Ge": 36.0, "Se": 31.0}, "method": "One cell of this glass, which learned potentials quenched from the melt and DFT then relaxed. One cell's values scatter about the glass's. The melts were cooled under a load, which was chosen to bring six trial glasses near their measured densities. So fast a quench leaves more disorder than a real glass has, and the composition may really crystallise or unmix. VASP then calculated the cells in r²SCAN+rVV10 at one k-point, without spin. A cell counts as relaxed if no force is over 0.15 eV/Å. A learned potential proposes how the ions follow a strain or a field, and directions in which it slides are pinned. That can leave one cell's modulus a fifth too high. The moduli are Voigt's averages, an upper bound. Neighbours are counted within 0.4 Å of the sum of their covalent radii but not across four-membered rings, and their means are over the atoms. The mean bond length averages each kind of bond's median. The formation energy is from the elements' crystals and molecules, whose runs had their own cutoff and k-meshes, with no correction. The electrons' responses are plain r²SCAN's. The spectrum is of independent electrons on a finer mesh, with the empty bands raised by HSE06's shift. Tauc's line is fitted where α is 100,000 to 400,000 per cm. The index is at 1550 nm, from that spectrum alone. The index leaves out the defects' absorption, below the Tauc gap or under 0.25 eV in r²SCAN. A nearly gapless cell's index can be a fifth from the others'.", "check_against_measurements": {"summary": "Against measurements on chalcogenide films and glasses, this method's mean error, and its root-mean-square error in a change, were: density 3% low and 4% (32 cases, and 1 with no value); Young's modulus 14% low and 20% (32 cases); index 7% high and 11% (18 cases); dielectric constant κ 4% high and 24% (8 cases, and 2 with no value); Tauc gap 22% low and 29% (27 cases). Over amorphous materials of all sorts, they were 1% high and 2% for 50 bond lengths, and 1% high and 13% for 53 coordination numbers. Between like materials the Tauc gap did no better than predicting no change. There were too few cases to judge dielectric constant κ. No formation energy or thermal conductivity was compared.", "properties": {"density": {"bar": "met", "least_change_taken_as_resolved": "10%"}, "Young's modulus": {"bar": "missed, with an error in a change of 20%, against a bar of 13% and 44% for predicting no change", "least_change_taken_as_resolved": "22%"}, "refractive index": {"bar": "missed, with an error in a change of 11%, against a bar of 3.5% and 22% for predicting no change", "least_change_taken_as_resolved": "13%"}, "mean bond length": {"bar": "missed, with an error in a change of 2.7% among films, against a bar of 2% and 22% for predicting no change", "least_change_taken_as_resolved": "4%"}, "mean coordination number": {"bar": "missed, with an error in a change of 13% (15% among films), against a bar of 10% and 69% for predicting no change", "least_change_taken_as_resolved": "17%"}}, "failed": {"Tauc gap, between like materials": "an error in a change of 29%, against a bar of 9% and 24% for predicting no change"}}, "atoms_in_the_cell": {"As": 34, "Ge": 37, "Se": 32}, "density_g_per_cm3": 4.771, "youngs_modulus_gpa": 34.463, "mean_coordination": 3.068, "mean_bond_length_angstrom": 2.46, "formation_energy_ev_per_atom": -0.023, "static_dielectric_constant": 16.665, "refractive_index": 3.888, "tauc_gap_ev": 0.75, "bulk_modulus_gpa": 24.931, "shear_modulus_gpa": 13.572, "electronic_dielectric_constant": 12.104, "hse06_gap_between_levels_at_gamma_ev": 0.833, "failures": [], "structure_from_the_learned_potential": {"cubic_cell_side_angstrom": 13.866, "positions_angstrom": {"As": [[0.755, 8.608, 7.673], [9.907, 5.336, 11.439], [4.828, 12.251, 7.142], [6.094, 4.082, 9.999], [13.841, 10.812, 13.066], [1.179, 1.273, 7.262], [9.088, 5.908, 5.275], [12.681, 13.832, 3.712], [13.685, 2.401, 1.286], [1.027, 9.93, 2.416], [10.983, 2.315, 13.302], [3.097, 12.59, 12.228], [0.122, 11.425, 10.686], [9.981, 12.355, 12.622], [9.775, 2.906, 11.235], [1.097, 6.045, 1.613], [7.062, 1.815, 9.611], [2.919, 13.244, 4.341], [12.547, 0.464, 9.944], [3.385, 1.566, 1.587], [9.053, 5.265, 1.104], [7.7, 0.593, 11.645], [13.002, 4.734, 1.001], [3.462, 13.057, 0.79], [8.135, 9.323, 0.627], [5.218, 11.342, 12.436], [5.88, 1.232, 13.208], [1.914, 8.122, 3.912], [4.996, 0.476, 9.701], [6.775, 5.075, 0.102], [1.825, 2.44, 13.712], [5.904, 12.873, 0.44], [11.739, 7.892, 10.157], [3.845, 1.058, 11.76]], "Ge": [[6.48, 7.556, 13.743], [7.012, 6.468, 6.432], [13.106, 10.511, 7.397], [8.016, 6.216, 3.121], [0.936, 0.733, 4.77], [4.162, 8.314, 2.773], [9.815, 5.435, 9.003], [1.341, 5.593, 5.759], [2.864, 11.529, 2.661], [13.797, 6.695, 9.281], [7.463, 5.368, 11.63], [3.864, 7.375, 11.2], [2.101, 4.694, 3.494], [5.492, 6.306, 3.34], [13.105, 11.388, 3.44], [4.355, 8.471, 7.773], [11.394, 10.546, 13.476], [8.972, 3.047, 2.122], [11.889, 2.835, 10.019], [2.754, 11.55, 6.083], [11.858, 5.194, 3.199], [3.658, 0.547, 7.574], [1.58, 4.724, 9.654], [6.5, 0.294, 3.118], [2.671, 4.732, 0.264], [1.472, 2.382, 3.07], [11.913, 10.284, 5.309], [5.954, 13.844, 5.561], [11.815, 0.141, 12.347], [2.623, 9.094, 6.08], [8.979, 3.232, 5.532], [9.381, 12.782, 5.315], [10.061, 11.69, 10.253], [1.525, 9.57, 9.829], [11.254, 7.991, 2.493], [12.064, 10.295, 9.617], [6.483, 12.547, 10.747]], "Se": [[7.153, 2.789, 3.646], [13.586, 13.133, 13.765], [12.177, 8.019, 4.766], [7.865, 11.013, 9.549], [3.856, 10.106, 9.554], [0.946, 12.211, 7.596], [6.72, 7.661, 11.331], [1.113, 7.679, 11.288], [11.202, 10.733, 2.037], [13.298, 4.289, 4.973], [10.009, 8.559, 13.154], [4.328, 4.479, 2.22], [4.18, 8.234, 0.351], [10.164, 7.669, 8.333], [9.229, 1.218, 0.654], [6.687, 8.698, 7.178], [8.039, 0.141, 6.789], [10.79, 2.92, 3.63], [9.622, 10.488, 5.922], [4.94, 2.06, 6.282], [10.413, 13.709, 9.033], [4.947, 10.503, 3.353], [1.948, 3.629, 7.331], [7.573, 4.728, 8.131], [3.853, 4.951, 12.104], [11.571, 13.68, 5.812], [3.931, 6.411, 8.833], [8.561, 12.86, 3.106], [13.61, 3.904, 11.219], [4.951, 5.665, 5.558], [8.625, 8.552, 2.912], [11.377, 3.997, 7.951]]}}, "structure_relaxed_by_dft": {"cubic_cell_side_angstrom": 13.927, "positions_angstrom": {"As": [[0.773, 8.688, 7.665], [9.953, 5.355, 11.537], [4.731, 12.383, 7.302], [6.192, 4.021, 10.141], [0.038, 10.848, 13.069], [0.782, 1.237, 6.987], [9.116, 5.991, 5.381], [12.564, 13.799, 3.539], [13.677, 2.419, 1.158], [1.067, 9.932, 2.461], [11.086, 2.367, 13.438], [3.308, 12.36, 12.084], [0.163, 11.508, 10.677], [10.155, 12.464, 12.658], [9.846, 2.919, 11.314], [1.158, 5.961, 1.588], [7.359, 1.818, 9.855], [2.816, 13.317, 4.267], [12.71, 0.574, 10.048], [3.284, 1.656, 1.375], [9.035, 5.335, 1.266], [7.896, 0.539, 11.906], [13.053, 4.775, 0.954], [3.312, 13.032, 0.601], [8.198, 9.428, 0.603], [5.457, 11.284, 12.535], [5.908, 1.103, 13.27], [2.047, 8.187, 3.926], [5.377, 0.275, 9.618], [6.8, 5.203, 0.174], [1.653, 2.37, 13.507], [5.812, 12.854, 0.533], [11.809, 7.977, 10.227], [4.042, 0.773, 11.618]], "Ge": [[6.514, 7.672, 13.843], [6.999, 6.447, 6.545], [13.147, 10.553, 7.39], [7.972, 6.361, 3.275], [0.771, 0.689, 4.58], [4.438, 8.405, 3.015], [9.847, 5.495, 9.097], [1.45, 5.581, 5.732], [2.906, 11.574, 2.566], [13.88, 6.798, 9.327], [7.505, 5.405, 11.754], [3.856, 7.396, 11.279], [2.195, 4.566, 3.444], [5.461, 6.147, 3.317], [13.124, 11.384, 3.437], [4.355, 8.577, 7.795], [11.51, 10.595, 13.514], [8.952, 3.094, 2.226], [11.968, 2.926, 10.074], [2.743, 11.73, 6.106], [11.955, 5.245, 3.191], [3.326, 0.648, 7.977], [1.557, 4.745, 9.566], [6.361, 0.282, 3.347], [2.605, 4.589, 0.127], [1.398, 2.337, 2.943], [11.92, 10.305, 5.32], [5.899, 0.066, 5.82], [11.954, 0.2, 12.454], [2.638, 9.266, 6.09], [8.99, 3.344, 5.595], [9.378, 12.9, 5.375], [10.235, 11.803, 10.288], [1.566, 9.659, 9.809], [11.26, 7.981, 2.491], [12.152, 10.37, 9.642], [6.753, 12.552, 10.869]], "Se": [[7.124, 2.814, 3.738], [13.753, 13.147, 13.83], [12.132, 8.018, 4.791], [8.117, 10.993, 9.639], [3.89, 10.217, 9.573], [0.804, 12.372, 7.498], [6.723, 7.687, 11.42], [1.092, 7.818, 11.332], [11.263, 10.716, 1.999], [13.475, 4.276, 4.887], [10.046, 8.658, 13.135], [4.234, 4.045, 1.912], [4.273, 8.327, 0.538], [10.173, 7.76, 8.449], [9.358, 1.257, 0.773], [6.692, 8.709, 7.259], [8.073, 0.159, 6.949], [10.805, 3.035, 3.713], [9.631, 10.565, 5.902], [4.792, 2.059, 6.532], [10.591, 13.851, 9.094], [4.994, 10.716, 3.399], [1.808, 3.564, 7.323], [7.642, 4.675, 8.252], [3.778, 4.941, 12.0], [11.601, 13.775, 5.733], [3.889, 6.523, 8.875], [8.47, 13.014, 3.196], [13.645, 4.09, 11.254], [5.023, 5.572, 5.616], [8.69, 8.673, 2.911], [11.478, 4.096, 8.02]]}}, "run_times": ["melt and quench on a learned NEP in LAMMPS, and an anneal on PET-MAD-S 1.6, 6 runs (97 to 103 atoms): 783 to 1,622 s each on 4 vCPUs (AMD EPYC, Intel Xeon).", "r²SCAN+rVV10 relaxation in VASP, 6 runs (97 to 103 atoms): 679 to 1,592 s each on 16 vCPUs (AMD EPYC, Intel Xeon).", "r²SCAN response to a field in VASP, with no result: 4,058 s on 16 vCPUs (Intel Xeon).", "r²SCAN+rVV10 elastic constants in VASP, 6 runs (97 to 103 atoms): 664 to 1,262 s each on 16 vCPUs (AMD EPYC, Intel Xeon).", "HSE06 levels in VASP, 4 runs (97 to 103 atoms): 158 to 202 s each on 16 vCPUs (AMD EPYC, Intel Xeon).", "r²SCAN optical spectrum in VASP, 4 runs (97 to 103 atoms): 388 to 799 s each on 16 vCPUs (AMD EPYC, Intel Xeon).", "r²SCAN response to a field in VASP, 3 runs (97 to 103 atoms): 2,618 to 3,040 s each on 16 vCPUs (AMD EPYC).", "r²SCAN+rVV10 force constants in VASP, 3 runs (97 to 103 atoms): 459 to 883 s each on 16 vCPUs (AMD EPYC, Intel Xeon)."]}